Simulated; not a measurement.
{"formula": "MnO(OH)", "space_group": "P2_1/c", "property": "quasiparticle band gap", "method": {"name": "G₀W₀ from r²SCAN, without phonons or spin–orbit coupling, but for the values that name the coupling", "program": "VASP 6.6.1", "known_error": "In our tests on 16 magnetic insulators of 3d metals, G₀W₀ from r²SCAN missed the measured gap, mostly an optical one, by 0.35 eV on average and by 1.1 at worst, and was usually too narrow."}, "notes": ["The d orbitals of Mn are filled as in the ground state, but neither r²SCAN nor G₀W₀ has a U.", "Whether the gap is direct is judged in the zone of the magnetic cell, which is twice as large as the crystal's primitive cell and folds its bands.", "Excitations within a partly filled d shell can absorb light far below this gap.", "VASP gives the quasiparticle levels, in the ground state's magnetic order, and our own scripts extrapolate them in k-points and basis and interpolate them between k-points.", "The remaining notes are on the crystal's structure and ground state.", "r²SCAN+U can choose the wrong magnetic order, or give one to a crystal that really has none."], "caution": "Some of these results are doubtful; see the notes after them.", "structure": {"cell": {"a": 5.308, "b": 5.3, "c": 5.315, "beta": 114.16}, "sites": [["Mn", "4e", 0.2362, 0.012, 0.2463], ["O", "4e", 0.1252, 0.1253, 0.8798], ["O", "4e", 0.3746, 0.6228, 0.1285], ["H", "4e", 0.2816, 0.5253, 0.2307]], "relaxed_in": "r²SCAN+U (U = 1.7 eV on Mn)", "starting_structure": "a measured one from the Crystallography Open Database"}, "values": {"band_gap_eV": 2.72, "gap_type": "direct, or nearly so", "least_direct_gap_eV": 2.72, "numerical_error_eV": 0.17, "band_gap_with_spin_orbit_eV": 2.72, "band_gap_in_r²SCAN_eV": 1.43, "quasiparticle_weight_at_valence_top": 0.69, "quasiparticle_weight_at_conduction_bottom": 0.69}, "ground_state": {"method": "r²SCAN+U", "program": "our DFT code", "energy_above_hull_meV_per_atom": 0, "band_gap_eV": 1.77, "magnetic_order": "antiferromagnetic"}, "notes_on_the_results": {"notes": ["Other k-points, in another valley or along a flat band, lie so near an edge in energy that whether the gap is direct is too close to tell.", "By their charge within the atoms' spheres, at the nearest k-points that were calculated, the states at the top are 58% Mn d and 28% O p, and those at the bottom 64% Mn d and 20% O p. In these runs r²SCAN's own gap is 1.43 eV. The electrons' permittivity ε∞, in the RPA on r²SCAN's orbitals, is 5.4 on the finest mesh. The quasiparticles' weights Z are 0.69 at the top and 0.69 at the bottom.", "Convergence: meshes of 2 and 8 k-points, with the screening and the empty bands cut off at 100 eV, put the two edge states 2.78 eV apart. Extrapolating the mesh changes that by 0.00 eV, and extrapolating the basis by −0.06 eV. These steps are numerical, and only their sum is G₀W₀'s gap. The basis's effect was found on a coarse mesh, in the chemical cell with parallel spins, with cutoffs of up to 390 eV, and carried to these states by a fit on their orbitals. The gap's numerical error is about ±0.17 eV, mostly from the basis.", "With spin–orbit coupling and the spins along c, the gap is 2.72 eV. The shifts are those of like states in PBEsol+U, at the edges' k-points and others near them in energy. They are found in a fixed potential, so any reordering of the d orbitals is left out. Self-consistent r²SCAN+U was tried first, but didn't finish, or didn't reach this state or find its like levels.", "The remaining notes are on the crystal's structure and ground state.", "In its magnetic order, a distortion shifts atoms by up to 0.02 Å, which is averaged out in the structure that is given."]}, "run_times": {"this_property": ["VASP, G₀W₀@r²SCAN quasiparticle energies with ground states in r²SCAN+U and r²SCAN, 2 runs (100 eV screening cutoff, spin-polarised): 5.9 min (16 atoms, 4 k-points, 368 bands) and 9.4 min (32 atoms, 2 k-points, 736 bands) on 16 vCPUs (AMD EPYC).", "VASP, G₀W₀@r²SCAN quasiparticle energies with ground states in r²SCAN+U and r²SCAN, 3 runs (spin-polarised): from 31 min (16 atoms, 4 k-points, 1,344 bands, 260 eV screening cutoff) to 98 min (16 atoms, 4 k-points, 2,432 bands, 390 eV screening cutoff) on 32 vCPUs (AMD EPYC), summing to 2.8 h.", "VASP, r²SCAN+U band energies with and without spin–orbit coupling, including ground states in r²SCAN+U and r²SCAN, with its SCF unconverged (32 atoms, 2 k-points, spin-polarised): 62 min on 16 vCPUs (AMD EPYC).", "VASP, PBEsol+U band energies with and without spin–orbit coupling, including ground states in r²SCAN+U, r²SCAN and PBEsol+U (32 atoms, 2 k-points, spin-polarised): 12 min on 16 vCPUs (AMD EPYC).", "Together these used 113 vCPU-hours."]}}